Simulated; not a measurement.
{"formula": "C14H15O22S4Sc3", "space_group": "P-1", "property": "electric field gradients and quadrupole couplings", "method": {"name": "r²SCAN+rVV10", "program": "dft", "known_error": "In our tests on 74 crystals, 83 quadrupole couplings of various elements lay typically 10% from the measured ones, and within 25% four times in five, though small ones can be far off."}, "notes": ["The gradients are for atoms at rest. Vzz is the tensor's principal value of largest size. A coupling is the size of eQVzz/h, for the isotope's tabulated quadrupole moment Q (Stone, IAEA, INDC(NDS)-0833, 2021). A site's number counts its element's sites in the structure's order.", "Our tests had no ²H. Where water or a CH₃, NH₃ or NH₄ group turns, a measured coupling is an average, and can be far smaller.", "The remaining notes are on the crystal's structure and ground state.", "The gap in r²SCAN+rVV10 is typically 20 to 30% too narrow, by our tests."], "caution": "Some of these results are doubtful; see the notes after them.", "values": {"sites": {"Sc1": {"Vzz_1e21_V_per_m2": -3.96, "asymmetry": 0.59, "Vzz_axis": "towards a neighbouring O", "isotope": "45Sc", "quadrupole_coupling_size_MHz": 21.0, "highest_NQR_line_MHz": 4.34}, "Sc2": {"Vzz_1e21_V_per_m2": 3.25, "asymmetry": 0.94, "Vzz_axis": "towards a neighbouring O", "isotope": "45Sc", "quadrupole_coupling_size_MHz": 17.3, "highest_NQR_line_MHz": 3.35}, "H1": {"Vzz_1e21_V_per_m2": -0.45, "asymmetry": 0.86, "isotope": "2H", "quadrupole_coupling_size_MHz": 0.031, "highest_NQR_line_MHz": 0.03}, "H2": {"Vzz_1e21_V_per_m2": 3.82, "asymmetry": 0.06, "isotope": "2H", "quadrupole_coupling_size_MHz": 0.264, "highest_NQR_line_MHz": 0.202}, "H3": {"Vzz_1e21_V_per_m2": 3.82, "asymmetry": 0.06, "isotope": "2H", "quadrupole_coupling_size_MHz": 0.264, "highest_NQR_line_MHz": 0.202}, "H4": {"Vzz_1e21_V_per_m2": 2.76, "asymmetry": 0.04, "isotope": "2H", "quadrupole_coupling_size_MHz": 0.191, "highest_NQR_line_MHz": 0.145}, "H5": {"Vzz_1e21_V_per_m2": 2.83, "asymmetry": 0.03, "isotope": "2H", "quadrupole_coupling_size_MHz": 0.196, "highest_NQR_line_MHz": 0.148}, "H6": {"Vzz_1e21_V_per_m2": 3.67, "asymmetry": 0.11, "isotope": "2H", "quadrupole_coupling_size_MHz": 0.253, "highest_NQR_line_MHz": 0.197}, "H7": {"Vzz_1e21_V_per_m2": 2.75, "asymmetry": 0.08, "isotope": "2H", "quadrupole_coupling_size_MHz": 0.19, "highest_NQR_line_MHz": 0.146}, "H8": {"Vzz_1e21_V_per_m2": 3.24, "asymmetry": 0.17, "isotope": "2H", "quadrupole_coupling_size_MHz": 0.224, "highest_NQR_line_MHz": 0.177}, "C1": {"Vzz_1e21_V_per_m2": 3.79, "asymmetry": 0.47}, "C2": {"Vzz_1e21_V_per_m2": 2.26, "asymmetry": 0.47}, "C3": {"Vzz_1e21_V_per_m2": 3.6, "asymmetry": 0.23}, "C4": {"Vzz_1e21_V_per_m2": 3.67, "asymmetry": 0.21}, "C5": {"Vzz_1e21_V_per_m2": -2.05, "asymmetry": 0.26}, "C6": {"Vzz_1e21_V_per_m2": -2.0, "asymmetry": 0.62}, "C7": {"Vzz_1e21_V_per_m2": 3.33, "asymmetry": 0.19}, "O1": {"Vzz_1e21_V_per_m2": 10.8, "asymmetry": 0.67, "isotope": "17O", "quadrupole_coupling_size_MHz": 6.66, "highest_NQR_line_MHz": 1.86}, "O2": {"Vzz_1e21_V_per_m2": 10.4, "asymmetry": 0.31, "isotope": "17O", "quadrupole_coupling_size_MHz": 6.44, "highest_NQR_line_MHz": 1.9}, "O3": {"Vzz_1e21_V_per_m2": -12.6, "asymmetry": 0.7, "isotope": "17O", "quadrupole_coupling_size_MHz": 7.79, "highest_NQR_line_MHz": 2.16}, "O4": {"Vzz_1e21_V_per_m2": -12.6, "asymmetry": 0.7, "isotope": "17O", "quadrupole_coupling_size_MHz": 7.78, "highest_NQR_line_MHz": 2.16}, "O5": {"Vzz_1e21_V_per_m2": 12.8, "asymmetry": 0.11, "isotope": "17O", "quadrupole_coupling_size_MHz": 7.94, "highest_NQR_line_MHz": 2.38}, "O6": {"Vzz_1e21_V_per_m2": 12.8, "asymmetry": 0.09, "isotope": "17O", "quadrupole_coupling_size_MHz": 7.95, "highest_NQR_line_MHz": 2.38}, "O7": {"Vzz_1e21_V_per_m2": 13.3, "asymmetry": 0.09, "isotope": "17O", "quadrupole_coupling_size_MHz": 8.21, "highest_NQR_line_MHz": 2.46}, "O8": {"Vzz_1e21_V_per_m2": -14.3, "asymmetry": 0.67, "isotope": "17O", "quadrupole_coupling_size_MHz": 8.83, "highest_NQR_line_MHz": 2.47}, "O9": {"Vzz_1e21_V_per_m2": 12.2, "asymmetry": 0.05, "isotope": "17O", "quadrupole_coupling_size_MHz": 7.57, "highest_NQR_line_MHz": 2.27}, "O10": {"Vzz_1e21_V_per_m2": 12.3, "asymmetry": 0.1, "isotope": "17O", "quadrupole_coupling_size_MHz": 7.59, "highest_NQR_line_MHz": 2.27}, "O11": {"Vzz_1e21_V_per_m2": 11.9, "asymmetry": 0.08, "isotope": "17O", "quadrupole_coupling_size_MHz": 7.35, "highest_NQR_line_MHz": 2.2}, "S1": {"Vzz_1e21_V_per_m2": -2.6, "asymmetry": 0.95, "isotope": "33S", "quadrupole_coupling_size_MHz": 4.36, "highest_NQR_line_MHz": 2.49}, "S2": {"Vzz_1e21_V_per_m2": 2.52, "asymmetry": 0.27, "isotope": "33S", "quadrupole_coupling_size_MHz": 4.22, "highest_NQR_line_MHz": 2.14}}}, "structure": {"cell": {"a": 7.384, "b": 9.182, "c": 9.662, "alpha": 100.47, "beta": 97.7, "gamma": 105.63}, "sites": [["Sc", "1a", 0, 0, 0], ["Sc", "2i", 0.0518, 0.3914, 0.2363], ["H", "1c", 0, 0.5, 0], ["H", "2i", 0.1231, 0.4231, 0.8749], ["H", "2i", 0.1764, 0.7837, 0.9921], ["H", "2i", 0.1875, 0.8241, 0.3453], ["H", "2i", 0.2576, 0.2719, 0.6105], ["H", "2i", 0.4269, 0.4953, 0.1573], ["H", "2i", 0.3994, 0.9179, 0.7999], ["H", "2i", 0.4252, 0.4119, 0.2871], ["C", "2i", 0.1466, 0.1065, 0.3367], ["C", "2i", 0.2218, 0.055, 0.4645], ["C", "2i", 0.2332, 0.9042, 0.4496], ["C", "2i", 0.2721, 0.1563, 0.5996], ["C", "2i", 0.2963, 0.8573, 0.5712], ["C", "2i", 0.3383, 0.1066, 0.7183], ["C", "2i", 0.3528, 0.9573, 0.7058], ["O", "2i", 0.011, 0.4594, 0.877], ["O", "2i", 0.0657, 0.7953, 0.9328], ["O", "2i", 0.1114, 0.2347, 0.3583], ["O", "2i", 0.1211, 0.0177, 0.2147], ["O", "2i", 0.1606, 0.5749, 0.428], ["O", "2i", 0.2098, 0.6244, 0.6887], ["O", "2i", 0.2718, 0.133, 0.9742], ["O", "2i", 0.3433, 0.4367, 0.2113], ["O", "2i", 0.3485, 0.3685, 0.8807], ["O", "2i", 0.4037, 0.7483, 0.0519], ["O", "2i", 0.4818, 0.6512, 0.5735], ["S", "2i", 0.2891, 0.6626, 0.5631], ["S", "2i", 0.3956, 0.2263, 0.8935]], "relaxed_in": "r²SCAN+rVV10", "starting_structure": "a measured one from the Crystallography Open Database"}, "ground_state": {"method": "r²SCAN+rVV10", "program": "dft", "energy_above_hull_meV_per_atom": 128, "magnetic_order": "none"}, "notes_on_the_results": {"notes": ["Where the asymmetry is near 1, Vzz's sign and axis say little."]}, "run_times": {"this_property": ["r²SCAN+rVV10 single point with electric field gradients (58 atoms, 72 k-points): 28 s on 16 vCPUs (AMD EPYC)."]}}